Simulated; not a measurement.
{"formula": "BaSrPd4", "space_group": "F-43m", "property": "Bader charges", "method": {"name": "r²SCAN, with Bader's analysis of the density", "program": "our DFT code", "known_error": "In our tests on over 100 crystals, our DFT code's and VASP's mean charges of an element differed by 0.01 e in the median, and by about 0.3 e at most, in perchlorates, where our DFT code's match a calculation with all the electrons."}, "notes": ["A Bader charge is not an oxidation state: in a salt it's usually smaller, and in an alloy it also counts how the atoms share the space.", "Our own script averages the atoms' charges, and gives any maximum of the density on a bond between two like atoms of a non-metal or metalloid to those atoms.", "Electrons between the atoms, as in an electride, count as an atom's unless the density has a maximum there."], "values": {"mean_charges_e": {"Ba": 1.15, "Sr": 1.35, "Pd": -0.62}, "mean_basin_volumes_Å3": {"Ba": 23.2, "Sr": 17.7, "Pd": 21.0}}, "structure": {"cell": {"a": 7.939}, "sites": [["Ba", "4a", 0, 0, 0], ["Sr", "4c", 0.25, 0.25, 0.25], ["Pd", "16e", 0.6247, 0.6247, 0.6247]], "relaxed_in": "r²SCAN", "starting_structure": "a calculated one from the Alexandria database"}, "ground_state": {"method": "r²SCAN", "program": "our DFT code", "energy_above_hull_meV_per_atom": 15, "magnetic_order": "none"}, "run_times": {"this_property": ["Our DFT code, r²SCAN single point with Bader charges (6 atoms, 9×9×9 k-mesh): 12 s on 4 vCPUs (AMD EPYC)."]}}